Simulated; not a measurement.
{"formula": "Zr4SbAs2P", "space_group": "P-6m2", "property": "plasma frequency and Fermi velocity", "method": {"name": "r²SCAN", "program": "The DFT code and BoltzTraP2 26.3.1", "known_error": "In our tests on 28 metals, its plasma frequencies missed the measured ones by 13% in the median and were mostly too high, most of all in the magnets Fe and FeSn, at 1.7 and 2.6 times the measured."}, "notes": ["BoltzTraP2 interpolated the bands from 684 irreducible k-points. The sums over the Fermi surface are at 300 K, without spin–orbit coupling. The plasma frequency is Drude's, unscreened. All electrons are taken to have one mean free path λ, which isn't calculated. Correlations that make electrons heavier are left out."], "values": {"plasma_frequency_eV": 2.55, "rms_fermi_velocity_1e5_m_per_s": 4.38, "resistivity_times_mean_free_path_1e-16_ohm_m2": 36.3, "lowest_plasma_frequency_eV": 1.88, "highest_plasma_frequency_eV": 2.83, "resistivity_times_mean_free_path_along_best_axis_1e-16_ohm_m2": 29.9, "resistivity_times_mean_free_path_along_worst_axis_1e-16_ohm_m2": 63.7}, "structure": {"cell": {"a": 3.844, "c": 13.14}, "sites": [["Zr", "2g", 0, 0, 0.3755], ["Zr", "2h", "1/3", "2/3", 0.1479], ["Sb", "1a", 0, 0, 0], ["As", "2i", "2/3", "1/3", 0.2603], ["P", "1d", "1/3", "2/3", 0.5]], "relaxed_in": "r²SCAN", "starting_structure": "a calculated one from the Open Quantum Materials Database"}, "ground_state": {"method": "r²SCAN", "program": "dft", "energy_above_hull_meV_per_atom": 69, "magnetic_order": "none"}, "notes_on_the_results": {"notes": ["The plasma frequency is 2.83 eV in the ab plane and 1.88 along c, with a root mean square of 2.55. On their own k-mesh, these sums have 0.27 states per eV and atom at the Fermi level.", "The resistivity times λ is 29.9 × 10⁻¹⁶ Ω m² in the ab plane and 63.7 along c, with a harmonic mean of 36.3."]}, "run_times": {"this_property": ["r²SCAN single point with band energies, 2 runs (8 atoms, 300 k-points): 12 s (bands at 57 k-points) and 19 s (bands at 99 k-points) on 4 vCPUs (Intel Xeon).", "r²SCAN single point with band energies, 5 runs (8 atoms, 300 k-points): from 6 s (bands at 244 k-points) to 33 s (bands at 684 k-points) on 16 vCPUs, summing to 94 s.", "BoltzTraP2, band interpolation and Boltzmann transport, 4 runs (8 atoms): from 4 s (7 bands, 57 irreducible k-points) to 9 s (8 bands, 684 irreducible k-points) on 4 vCPUs (AMD EPYC), summing to 21 s.", "Together these used 29 vCPU-minutes."]}}